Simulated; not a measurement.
{"formula": "SrCaMgSi2O7", "space_group": "P2_1", "property": "spin–orbit splittings at the band edges", "method": {"name": "r²SCAN with spin–orbit coupling", "program": "dft", "known_error": "In our tests on 11 semiconductors with no atom heavier than tellurium, r²SCAN's split-off energies were typically 5% under the measured ones (in Carrier and Wei, arXiv:cond-mat/0403409), while its gaps are usually too narrow, and its spin splittings have had only one test against measurement (Sakano et al., arXiv:1205.3005)."}, "notes": ["The bands, and so the gap, were made self-consistent with spin–orbit coupling, with no atom moved.", "Coordinates of k are in the reciprocal axes of the conventional cell.", "The remaining notes are on the crystal's structure and ground state.", "The gap in r²SCAN is typically 20 to 30% too narrow, by our tests."], "structure": {"cell": {"a": 5.075, "b": 7.948, "c": 7.895, "beta": 91.08}, "sites": [["Sr", "2a", 0.0132, 0, 0.0874], ["Ca", "2a", -0.005, 0.6573, 0.4153], ["Mg", "2a", 0.4963, 0.8335, 0.7464], ["Si", "2a", 0.4296, 0.4766, 0.6015], ["Si", "2a", 0.4448, 0.1958, 0.8803], ["O", "2a", 0.2395, 0.696, 0.1216], ["O", "2a", 0.255, 0.9834, 0.3997], ["O", "2a", 0.2777, 0.4168, 0.429], ["O", "2a", 0.2941, 0.0247, 0.8207], ["O", "2a", 0.2835, 0.6486, 0.6606], ["O", "2a", 0.3112, 0.2546, 0.056], ["O", "2a", 0.3258, 0.3344, 0.7402]], "relaxed_in": "r²SCAN", "starting_structure": "a calculated one from the Materials Project"}, "values": {"r²SCAN_gap_without_the_coupling_eV": 5.25, "r²SCAN_gap_with_the_coupling_eV": 5.25, "valence_top_at": "zone-boundary point k = (0.5, 0, 0)", "conduction_bottom_at": "Γ", "valence_spin_splitting_meV": 0, "valence_spin_splitting_coefficient_α_eV_Å": "under 0.05", "conduction_spin_splitting_meV": 0, "conduction_spin_splitting_coefficient_α_eV_Å": "under 0.05"}, "ground_state": {"method": "r²SCAN", "program": "dft", "energy_above_hull_meV_per_atom": 11, "magnetic_order": "none"}, "notes_on_the_results": {"notes": ["Without the coupling, neither edge is a threefold level that lies clear of the other bands, so no split-off energy is given.", "Spins at the valence edge: the band's two branches lie within 1 meV of each other. Near the zone-boundary point k = (0.5, 0, 0) they have no splitting that is linear in k, or one with a coefficient under 0.05 eV Å.", "Spins at the conduction edge: the band's two branches lie within 1 meV of each other. Near Γ they have no splitting that is linear in k, or one with a coefficient under 0.05 eV Å."]}, "run_times": {"this_property": ["r²SCAN+SOC single point with band energies (24 atoms, 36 k-points, with a search for the band edges over many further k-points): 1.7 min on 16 vCPUs (AMD EPYC)."]}}